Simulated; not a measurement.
{"material": "amorphous Ni₆₄Ir₁₈P₁₈", "nominal_atomic_percent": {"Ir": 18.0, "Ni": 64.0, "P": 18.0}, "how_its_cells_were_made": "The learned potential PET-MAD-S 1.6 cooled 6 melts of about 100 atoms (starting temperature 1700 to 1900 K) at 19 to 21 K/ps, with its pressure corrected to DFT's, to 45% of their starting temperature, and then to 300 K in a few ps. VASP, in r²SCAN at one k-point, without spin, then relaxed each glass's atoms and volume at 0 K. So fast a quench leaves more disorder than a real glass has, and the composition may really crystallise or unmix.", "cell": "Number 4 of 6. One cell's values scatter about the glass's.", "atoms_in_the_cell": {"Ir": 18, "Ni": 64, "P": 18}, "structure": {"method": "A learned potential's quench, relaxed in r²SCAN by VASP.", "cubic_cell_side_angstrom": 10.502, "positions_angstrom": {"Ir": [[7.94, 7.79, 4.72], [5.65, 4.79, 7.83], [9.75, 6.29, 8.51], [3.14, 2.97, 4.0], [4.95, 4.25, 0.58], [6.94, 10.26, 4.79], [1.36, 9.41, 2.74], [6.77, 8.42, 2.45], [4.27, 0.61, 4.77], [2.17, 7.53, 0.9], [1.66, 0.8, 4.62], [2.92, 0.65, 6.95], [10.05, 3.78, 5.59], [10.17, 2.99, 9.0], [2.85, 3.35, 6.62], [10.36, 0.33, 8.75], [3.1, 6.08, 6.97], [8.4, 5.28, 4.27]], "Ni": [[5.04, 6.59, 10.02], [3.28, 2.32, 0.23], [0.13, 4.68, 3.08], [0.13, 5.81, 0.88], [2.6, 9.0, 5.0], [6.83, 8.64, 6.85], [10.23, 6.25, 5.96], [6.88, 2.32, 7.96], [0.75, 1.91, 6.79], [0.32, 8.39, 9.62], [7.36, 3.22, 1.23], [5.26, 2.75, 6.01], [5.76, 1.89, 10.23], [6.45, 10.18, 0.48], [8.58, 4.85, 10.18], [4.46, 4.79, 5.1], [7.93, 6.32, 6.68], [9.88, 10.13, 0.65], [10.49, 8.37, 4.64], [0.59, 9.96, 6.44], [4.97, 10.14, 2.61], [8.2, 0.31, 7.25], [2.79, 0.96, 2.31], [9.14, 7.05, 2.63], [3.5, 6.79, 4.21], [9.52, 1.16, 5.12], [6.47, 3.81, 3.54], [5.0, 2.23, 2.24], [1.61, 2.99, 2.0], [1.12, 6.83, 3.24], [4.42, 8.77, 0.66], [1.21, 7.81, 7.43], [7.25, 6.79, 8.89], [2.51, 5.12, 2.29], [5.69, 8.82, 9.0], [3.35, 4.37, 8.9], [7.11, 0.82, 2.47], [2.16, 10.01, 0.18], [8.86, 2.78, 3.27], [0.18, 1.11, 2.59], [8.97, 9.69, 2.99], [8.27, 1.43, 9.98], [4.47, 6.63, 1.92], [1.61, 6.18, 9.21], [1.46, 4.03, 10.39], [6.92, 5.95, 1.33], [8.3, 4.3, 7.84], [9.28, 8.44, 7.39], [5.55, 0.37, 6.99], [5.12, 8.59, 4.47], [3.17, 8.11, 9.02], [6.04, 6.24, 3.66], [8.84, 7.32, 0.15], [7.62, 2.79, 5.51], [4.06, 0.1, 9.15], [4.23, 8.82, 6.78], [2.05, 2.23, 8.74], [8.21, 9.35, 9.36], [5.59, 6.77, 5.94], [1.79, 4.95, 4.94], [4.44, 2.36, 8.25], [0.9, 1.57, 0.23], [9.87, 3.25, 1.01], [0.93, 4.64, 7.56]], "P": [[3.5, 8.47, 2.79], [6.13, 1.8, 4.17], [0.73, 2.76, 3.97], [6.77, 7.97, 0.22], [6.76, 3.84, 9.62], [6.61, 4.76, 5.71], [10.48, 8.17, 1.38], [1.66, 7.09, 5.4], [9.04, 9.63, 5.58], [4.27, 0.5, 0.77], [4.94, 7.1, 7.93], [9.06, 2.3, 7.13], [6.6, 0.32, 8.86], [3.06, 5.54, 0.21], [8.75, 4.9, 1.95], [1.87, 9.76, 8.44], [8.87, 1.35, 1.53], [4.55, 4.59, 2.89]]}}, "density": {"method": "The volume that VASP's r²SCAN gave after the learned potential's quench.", "known_error": "Against 31 measured amorphous metals it was 3% high on average, and its root-mean-square error in a change was 9%.", "g_per_cm3": 11.1}, "resistivity": {"method": "Calculated by the Kubo–Greenwood formula, in r²SCAN without spin, by our plane-wave PAW DFT code, at 500 eV on a shifted 3×3×3 mesh. The formula's delta function is broadened to a half-width of 0.1 eV at 1/e of its height. The conductivity is averaged over the axes. The structure is VASP's relaxed one, with no thermal motion, so the temperature enters only by the Fermi function. Spin–orbit coupling, localisation beyond the cell, and a real sample's impurities, voids and surfaces are left out.", "known_error": "It narrowly missed our bar on 93 measured amorphous metals with under 40% of Mn, Fe and Co. It was about 10% low on average, and the root-mean-square error of the logarithm was 26% (32% among films), against 53% for one constant. By a split made afterwards, the 71 that are based on transition metals give 21% against 28%, with 83% of clearly different pairs in the right order, where our bar is 85%. All ten that measure over 300 µΩ cm came out at 0.4 to 0.7 of that. Only one of the 93 held nitrogen, and none was a boride or phosphide of an early transition metal.", "at_300_k_microohm_cm": 126.0, "at_other_broadenings_microohm_cm": {"0.05 eV": 128.0, "0.2 eV": 123.0, "0.4 eV": 124.0}, "notes_on_the_results": {"cautions": ["Among the checked alloys that were calculated at 100 to 200 µΩ cm, one constant did as well as this method (22%), so a small difference from another such alloy may not be real."]}}, "density_of_states": {"method": "Our sums over the same levels, in r²SCAN without spin, by our plane-wave PAW DFT code, each broadened by exp(−x²/s²) with s = 0.15 eV, and counting both spins.", "known_error": "It wasn't checked against measurements. A measured Sommerfeld coefficient is larger than the bare one, by the electrons' coupling to vibrations and spins.", "at_the_fermi_level_per_ev_and_atom": 0.92}, "run_times": ["r²SCAN ground state and Kubo–Greenwood sums in our DFT code (100 atoms): 199 s on 16 vCPUs (AMD EPYC)."]}